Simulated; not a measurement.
{"formula": "KNaAl2O(AsO4)2", "space_group": "Pnma", "property": "refractive index and optical absorption", "method": {"name": "r²SCAN by independent particles, moved to HSE06's gap, without excitons, local fields, phonons or spin–orbit coupling", "program": "dft", "known_error": "In our tests on 54 crystals with direct gaps over 1.2 eV, it missed the refractive index measured below the gap by 3% on average, while Abbe numbers were about a quarter too high, and absorption near the edge was often only half the measured."}, "notes": ["The remaining notes are on the crystal's structure and ground state.", "The gap in r²SCAN is typically 20 to 30% too narrow, by our tests."], "values": {"refractive_index_at_long_wavelengths": 1.64, "electronic_permittivity": 2.68, "refractive_index_at_589_nm": 1.65, "refractive_index_at_589_nm_by_polarisation": {"along a": 1.65, "along b": 1.65, "along c": 1.66}, "birefringence_at_long_wavelengths": 0.013, "birefringence_at_589_nm": 0.014, "abbe_number": 60, "onset_of_direct_absorption_at_1_per_μm_eV": 6.27, "onset_above_band_gap_eV": 0.5, "onset_of_direct_absorption_at_10_per_μm_eV": 6.84, "direct_absorption_at_589_nm_per_μm": 0, "efficiency_of_an_ideal_solar_cell_0.5_μm_thick_by_direct_absorption_percent": 0.0}, "structure": {"cell": {"a": 8.256, "b": 5.515, "c": 16.95}, "sites": [["K", "4c", 0.0497, 0.25, 0.231], ["Na", "4c", 0.0797, 0.25, 0.6337], ["Al", "4a", 0, 0, 0], ["Al", "4c", 0.2187, 0.25, 0.4399], ["As", "4c", 0.1908, 0.25, 0.8516], ["As", "4c", 0.3306, 0.25, 0.0591], ["O", "4c", 0.0146, 0.25, 0.4824], ["O", "4c", 0.0424, 0.25, 0.924], ["O", "4c", 0.0996, 0.25, 0.7656], ["O", "4c", 0.3345, 0.25, 0.1559], ["O", "4c", 0.4425, 0.25, 0.4359], ["O", "8d", 0.188, 0.5037, 0.3666], ["O", "8d", 0.2282, -0.0012, 0.0258]], "relaxed_in": "r²SCAN", "starting_structure": "a measured one from the Crystallography Open Database"}, "ground_state": {"method": "r²SCAN", "program": "dft", "energy_above_hull_meV_per_atom": 9, "magnetic_order": "none"}, "notes_on_the_results": {"notes": ["Every transition is moved up by 1.20 eV, which makes the least direct gap 5.77 eV, as in HSE06. That is also its band gap.", "The transition across r²SCAN's least direct gap, at Γ, is forbidden or nearly so: its Kane energy 2|p|²/m is under 0.01 eV. The first transition at that point whose mean Kane energy is 1 eV or more lies 0.50 eV higher.", "Direct absorption that is under 1 per μm, but can still matter in a thick piece, begins at the least direct gap of 5.77 eV.", "Some polarisation reaches 1 per μm at 6.16 eV, and at 6.45 eV all of them do, a spread of 0.30 eV. By axis, it is first reached at 6.27 eV along a, 6.16 eV along b and 6.45 eV along c.", "Up to 13 eV, the mean ε₂, smoothed by 0.1 eV, has peaks of 2.0 at 8.1 eV and 2.8 at 11.0 eV.", "The onsets share the error of HSE06's gap. In our tests on crystals other than halides to which it gave 4 to 6 eV, HSE06 missed 14 measured band gaps by 0.4 eV on average, nearly always too narrow, and 28 edges of absorption by as much, either way."]}, "run_times": {"this_property": ["HSE06 single point with band energies (60 atoms, 8 k-points, bands at 4 k-points): 41 s on 32 vCPUs (AMD EPYC).", "r²SCAN single point with independent-particle optics (60 atoms, 24 k-points, 12-point k-mesh for the optics, 385 bands, k·p interpolation between the k-points): 68 s on 16 vCPUs (AMD EPYC).", "r²SCAN single point with independent-particle optics (60 atoms, 24 k-points, 1 k-point for the optics, 108 empty bands): 38 s on 16 vCPUs (AMD EPYC).", "Together these used 50 vCPU-minutes."]}}